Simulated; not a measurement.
{"formula": "Ag2Ru2O7", "space_group": "Fd-3m", "property": "relaxed structure and formation energy", "method": {"name": "r²SCAN", "program": "dft", "known_error": "On oxides and halides in our tests, it missed measured formation enthalpies by 0.07 eV per atom and volumes by 1% on average. Its competing phases and elements may have used any of our builds. Put on one zero, their energies agreed within 0.13 meV per atom in nine of ten, but about one magnetic run in fifty ended in another state."}, "notes": ["A learned potential took the relaxation's first steps, and DFT finished it. No distortion of lower symmetry was looked for, except any that an order of spins or orbitals brings, so the crystal may be unstable against one.", "The hull is built from a list of measured and predicted phases of these elements, in the same method. Most of those were relaxed by a learned potential and then loosely by DFT, which in a few left the potential's cell as it was.", "In our tests the cohesive energies of 22 transition metals missed by 0.4 eV per atom on average, and a compound carries its elements' errors in proportion.", "The states at the Fermi level are averaged over about 0.1 eV.", "A label such as O1 counts that element's sites, in the structure's order.", "The formation energy is relative to fcc Ag, hcp Ru and O₂ molecules.", "Without a U, r²SCAN can turn an insulating oxide or halide with moments into a metal.", "The calculation leaves out spin–orbit coupling, which is strong on Ru, and can change or remove the moments, and with them the order and any gap.", "r²SCAN can give a metal moments that are too large, or that the real one lacks, and can choose the wrong order."], "structure": {"origin_choice": 2, "cell": {"a": 10.085}, "sites": [["Ag", "16c", 0, 0, 0], ["Ru", "16d", 0.5, 0.5, 0.5], ["O", "8a", 0.125, 0.125, 0.125], ["O", "48f", 0.4311, 0.125, 0.125]], "relaxed_in": "r²SCAN", "before_relaxation": {"source": "a guess, made by putting other elements into another crystal's structure, and relaxing or resizing it with learned potentials", "space_group": "Fd-3m", "origin_choice": 2, "cell": {"a": 10.015}, "sites": [["Ag", "16c", 0, 0, 0], ["Ru", "16d", 0.5, 0.5, 0.5], ["O", "8a", 0.125, 0.125, 0.125], ["O", "48f", 0.4299, 0.125, 0.125]]}}, "values": {"formation_energy_eV_per_atom": -0.737, "energy_above_hull_meV_per_atom": 0, "cohesive_energy_eV_per_atom": 4.21, "band_gap_eV": 0.0, "states_at_fermi_level_per_eV_per_atom": 0.3, "unenhanced_sommerfeld_coefficient_mJ_per_K2_per_mol_of_atoms": 0.7, "density_g_per_cm3": 6.86, "volume_Å3_per_atom": 11.66, "magnetic_order": "ferrimagnetic", "kind_of_order_is_decided_in_this_method": true, "net_moment_μB_per_formula_unit": 1.63, "dimensions_of_bonding": 3, "is_polar": false, "nearest_neighbours_Å": {"Ru–O": 1.91, "Ag–O": 2.18}, "neighbours": {"Ag": "8 O (2 at 2.18 and 6 at 2.55 Å, the nearest two 180° apart)", "Ru": "6 O at 1.91 Å [RuO₆ octahedron]", "O1": "4 Ag at 2.18 Å", "O2": "2 Ru at 1.91 Å (137° apart) and 2 Ag at 2.55 Å"}, "shortest_distances_of_other_pairs_Å": {"Ag–Ag": 3.57, "Ag–Ru": 3.57, "Ru–Ru": 3.57}, "lowest_mixture_of_other_formulas": [{"formula": "AgRuO3", "space_group": "R-3c", "share_of_atoms": 0.909, "formation_energy_eV_per_atom": -0.802, "structure_is_from": "our own calculations"}, {"formula": "O2", "space_group": "C2/m", "share_of_atoms": 0.091, "formation_energy_eV_per_atom": -0.028, "structure_is_from": "the Materials Project"}], "energy_above_that_mixture_meV_per_atom": -5}, "notes_on_the_results": {"notes": ["Through its 8 O, Ag shares edges with 6 Ag and 6 Ru. Through its 6 O, Ru shares edges with 6 Ag, and corners with 6 Ru (Ru–O–Ru 137°).", "Another structure of this formula, one from Alexandria in space group C2/m, lies 40 meV per atom above the crystal.", "The relaxed crystal is itself among the listed phases, one built by analogy with a form of Ag₂Ir₂O₇.", "In its magnetic order, a distortion strains the crystal by up to 0.4% and shifts atoms by up to 0.09 Å, which is averaged out in the structure that is given. Before that averaging, 3/4 of Ru has 6 O (2 at 1.88 and 4 at 1.94 Å) and 1/4 has 6 O at 1.90 Å."]}, "run_times": {"relaxation_and_ground_state": ["The learned potential PET-MAD, first guess at the structure, which DFT may not use (22 atoms): 11 s on 4 vCPUs (AMD EPYC).", "r²SCAN single point, 5 runs (22 atoms): from 7 s (5×5×5 k-mesh, light settings) to 25 s (4×4×4 k-mesh, spin-polarised) on 4 vCPUs (Intel Xeon), summing to 74 s.", "r²SCAN single point, 25 runs (spin-polarised): from 5 s (22 atoms, 5×5×5 k-mesh, light settings) to 48 s (44 atoms, 64 k-points, light settings) on 16 vCPUs, summing to 7.0 min.", "r²SCAN relaxation, 3 runs (spin-polarised): from 17 s (22 atoms, 6×6×6 k-mesh, 5 steps) to 1.9 min (44 atoms, 72 k-points, 6 steps) on 16 vCPUs (Intel Xeon), summing to 3.5 min.", "r²SCAN single point with band energies (22 atoms, 432 k-points, bands at 101 k-points, spin-polarised): 20 s on 16 vCPUs (AMD EPYC).", "Together these used 3.0 vCPU-hours."]}}